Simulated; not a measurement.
{"formula": "WMoCo6", "space_group": "Pmm2", "property": "relaxed structure and formation energy", "method": {"name": "r²SCAN", "program": "dft", "known_error": "On magnetic metals in our tests, it missed measured formation enthalpies by 0.08 eV per atom and volumes by 2% on average. Its competing phases and elements may have used any of our builds. Put on one zero, their energies agreed within 0.13 meV per atom in nine of ten, but about one magnetic run in fifty ended in another state."}, "notes": ["A learned potential took the relaxation's first steps, and DFT finished it. No distortion of lower symmetry was looked for, except any that an order of spins or orbitals brings, so the crystal may be unstable against one.", "The values with spin–orbit coupling rest on a further run, with no atom moved and the spins started along c. All the others leave it out.", "The hull is built from a list of measured and predicted phases of these elements, in the same method. Most of those were relaxed by a learned potential and then loosely by DFT, which in a few left the potential's cell as it was.", "In our tests the cohesive energies of 22 transition metals missed by 0.4 eV per atom on average, and a compound carries its elements' errors in proportion.", "The states at the Fermi level are averaged over about 0.1 eV.", "A label such as Co1 counts that element's sites, in the structure's order.", "The formation energy is relative to bcc W, bcc Mo and ferromagnetic fcc Co (lower in r²SCAN than its usual form).", "Our list of phases has no other structure of this formula, so none was compared.", "r²SCAN puts the magnetic metals Cr, Fe and Co too low in energy beside many of their compounds, so one that has been made can seem unstable, most of all where that element is among its competing phases. In our tests, the formation energies of CoSb, Co₂P, Zr₂Co, HfCo₂, FeGe, FeSi and Cr₃Si lay about 0.1 to 0.2 eV per atom above measured ones, but those of Pt's alloys with Cr or Fe (CrPt₃, FePt, FePt₃ and Fe₃Pt) lay about as far below.", "r²SCAN can give a metal moments that are too large, or that the real one lacks, and can choose the wrong order."], "values": {"formation_energy_eV_per_atom": 0.111, "energy_above_hull_meV_per_atom": 113, "cohesive_energy_eV_per_atom": 5.13, "band_gap_eV": 0.0, "states_at_fermi_level_per_eV_per_atom": 0.79, "unenhanced_sommerfeld_coefficient_mJ_per_K2_per_mol_of_atoms": 1.86, "density_g_per_cm3": 11.31, "volume_Å3_per_atom": 11.63, "magnetic_order": "antiferromagnetic", "kind_of_order_is_decided_in_this_method": true, "net_moment_μB_per_formula_unit": 0.0, "formation_energy_with_spin_orbit_eV_per_atom": 0.114, "band_gap_with_spin_orbit_eV": 0.0, "states_at_fermi_level_with_spin_orbit_per_eV_per_atom": 0.8, "dimensions_of_bonding": 3, "is_polar": true, "nearest_neighbours_Å": {"Co–Co": 2.46, "Mo–Co": 2.53, "W–Co": 2.54}, "neighbours": {"W": "12 Co (6 at 2.54, 4 at 2.56 and 2 at 2.57 Å) [anticuboctahedron]", "Mo": "12 Co at 2.53 to 2.57 Å [anticuboctahedron]", "Co1": "8 Co (2 at 2.47, 4 at 2.53 and 2 at 2.61 Å), 2 Mo at 2.55 Å and 2 W at 2.56 Å [anticuboctahedron]", "Co2": "8 Co (2 at 2.46, 4 at 2.53 and 2 at 2.61 Å), 2 W at 2.56 Å and 2 Mo at 2.56 Å [anticuboctahedron]", "Co3": "8 Co at 2.47 to 2.61 Å, 2 W at 2.54 and 2.57 Å and 2 Mo at 2.54 Å [anticuboctahedron]", "Co4": "8 Co at 2.46 to 2.61 Å, 2 Mo at 2.53 and 2.57 Å and 2 W at 2.54 Å [anticuboctahedron]"}, "shortest_distances_of_other_pairs_Å": {"W–Mo": 3.58}, "lowest_mixture_of_other_formulas": [{"formula": "Co", "share_of_atoms": 0.75}, {"formula": "WMo", "space_group": "Pm-3m", "share_of_atoms": 0.25, "formation_energy_eV_per_atom": -0.008, "structure_is_from": "OQMD"}], "energy_above_that_mixture_meV_per_atom": 113}, "structure": {"cell": {"a": 4.131, "b": 5.12, "c": 4.397}, "sites": [["W", "1a", 0, 0, 0], ["Mo", "1d", 0.5, 0.5, 0.3191], ["Co", "1b", 0, 0.5, 0.9775], ["Co", "1c", 0.5, 0, 0.343], ["Co", "2g", 0, 0.2533, 0.4959], ["Co", "2h", 0.5, 0.247, 0.8235]], "relaxed_in": "r²SCAN", "before_relaxation": {"source": "a calculated one from the Open Quantum Materials Database", "space_group": "Pmm2", "cell": {"a": 4.089, "b": 5.091, "c": 4.438}, "sites": [["W", "1a", 0, 0, 0], ["Mo", "1d", 0.5, 0.5, 0.3222], ["Co", "1b", 0, 0.5, 0.9797], ["Co", "1c", 0.5, 0, 0.3443], ["Co", "2g", 0, 0.2484, 0.4961], ["Co", "2h", 0.5, 0.2526, 0.8253]]}}, "run_times": {"relaxation_and_ground_state": ["The learned potential PET-OMat, first guess at the structure, which DFT may not use (8 atoms): 8 s on 4 vCPUs (Intel Xeon).", "r²SCAN single point, 14 runs (8 atoms): from 12 s (490 k-points, light settings) to 1.9 min (490 k-points, spin-polarised, light settings) on 4 vCPUs, summing to 9.3 min.", "r²SCAN single point, 25 runs (spin-polarised): from 13 s (8 atoms, 896 k-points) to 3.3 min (16 atoms, 256 k-points, light settings) on 16 vCPUs, summing to 16 min.", "r²SCAN relaxation, 4 runs (spin-polarised): from 17 s (8 atoms, 420 k-points, 7 steps) to 34 s (16 atoms, 210 k-points, 7 steps) on 16 vCPUs (AMD EPYC), summing to 1.7 min.", "r²SCAN single point, 3 runs (16 atoms, 245 k-points, spin-polarised, light settings): 5.8 to 8.0 min each on 32 vCPUs (Intel Xeon), summing to 22 min.", "r²SCAN single point with band energies (16 atoms, 448 k-points, bands at 240 k-points, spin-polarised): 62 s on 16 vCPUs (AMD EPYC).", "r²SCAN single point with density of states (16 atoms, 108 k-points, 864-point k-mesh for the density of states, spin-polarised): 31 s on 16 vCPUs (AMD EPYC).", "r²SCAN+SOC single point with density of states (16 atoms, 108 k-points, 864-point k-mesh for the density of states): 2.2 min on 16 vCPUs (AMD EPYC).", "Together these used 18 vCPU-hours."]}}